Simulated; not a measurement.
{"formula": "Ba3ZnSb2O9", "space_group": "P-3m1", "property": "elastic stiffness", "method": {"name": "r²SCAN, from the stresses under strains of about 1% with the atoms relaxed, at 0 K", "program": "dft", "known_error": "In our tests of r²SCAN on semiconductors and insulators without moments, the bulk modulus was typically 6% from the measured one (167 crystals), and the shear modulus 4%, mostly too high (57)."}, "notes": ["The constants are the independent ones, in Voigt's notation, with x along a and y in the plane of a and b.", "The first three moduli are a polycrystal's, as Hill's means of Reuss's and Voigt's bounds, and they give the sound speeds and the Debye temperature. The hydrostatic bulk modulus is a single crystal's, in the limit of zero pressure. The minimum conductivity is Cahill's estimate of what vibrations alone would carry in the same solid fully disordered, at high temperature, and isn't the crystal's.", "An elastically stable crystal can still have unstable vibrations.", "The values leave out spin–orbit coupling.", "The remaining notes are on the crystal's structure and ground state.", "The gap of an oxide of Zn, Cd, In or tetravalent Sn in r²SCAN is often half the real one."], "structure": {"cell": {"a": 5.778, "c": 7.109}, "sites": [["Ba", "1a", 0, 0, 0], ["Ba", "2d", "1/3", "2/3", 0.3443], ["Zn", "1b", 0, 0, 0.5], ["Sb", "2d", "1/3", "2/3", 0.828], ["O", "3e", 0.5, 0, 0], ["O", "6i", 0.1707, 0.8293, 0.6772]], "relaxed_in": "r²SCAN", "starting_structure": "a calculated one from the Open Quantum Materials Database"}, "values": {"bulk_modulus_GPa": 140, "shear_modulus_GPa": 77.2, "young_modulus_GPa": 196, "poisson_ratio": 0.27, "elastically_stable": true, "elastic_constants_GPa": {"C11": 259, "C12": 85.1, "C13": 72.8, "C33": 278, "C44": 64.8, "C14": 20.7}, "density_g_per_cm3": 6.99, "hydrostatic_bulk_modulus_GPa": 140, "bulk_modulus_bounds_GPa": [140, 140], "shear_modulus_bounds_GPa": [73.4, 81.0], "universal_anisotropy_index": 0.52, "bulk_over_shear_modulus": 1.81, "young_moduli_along_x_y_z_GPa": [211, 211, 247], "linear_compressibilities_along_x_y_z_per_TPa": [2.41, 2.41, 2.34], "longitudinal_sound_speed_km_per_s": 5.89, "transverse_sound_speed_km_per_s": 3.32, "mean_sound_speed_km_per_s": 3.7, "debye_temperature_K": 460, "minimum_lattice_thermal_conductivity_W_per_m_K": 1.2}, "ground_state": {"method": "r²SCAN", "program": "dft", "energy_above_hull_meV_per_atom": 0, "magnetic_order": "none"}, "run_times": {"this_property": ["r²SCAN relaxation in a fixed cell for the elastic constants, 5 runs (15 atoms, 288 k-points): from 14 s (4 steps) to 28 s (5 steps) on 16 vCPUs (AMD EPYC), summing to 1.9 min."]}}